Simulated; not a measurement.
{"formula": "LaZnF5", "space_group": "C2/c", "property": "spin–orbit splittings at the band edges", "method": {"name": "r²SCAN with spin–orbit coupling", "program": "dft", "known_error": "In our tests on 11 semiconductors with no atom heavier than tellurium, r²SCAN's split-off energies were typically 5% under the measured ones (in Carrier and Wei, arXiv:cond-mat/0403409), while its gaps are usually too narrow, and its spin splittings have had only one test against measurement (Sakano et al., arXiv:1205.3005)."}, "notes": ["The bands, and so the gap, were made self-consistent with spin–orbit coupling, with no atom moved.", "The crystal has an inversion, which with time reversal keeps every level twofold, so no band's spins are split.", "Coordinates of k are in the reciprocal axes of the conventional cell.", "The remaining notes are on the crystal's structure and ground state.", "The gap of a halide in r²SCAN is typically 25 to 35% too narrow, by our tests."], "structure": {"cell": {"a": 9.331, "b": 6.761, "c": 7.967, "beta": 115.22}, "sites": [["La", "4e", 0, 0.443, 0.25], ["Zn", "4a", 0, 0, 0], ["F", "4e", 0, 0.0861, 0.25], ["F", "8f", 0.0106, 0.304, 0.9692], ["F", "8f", 0.2307, 0.0219, 0.6181]], "relaxed_in": "r²SCAN", "starting_structure": "a calculated one from the Alexandria database"}, "values": {"r²SCAN_gap_without_the_coupling_eV": 5.88, "r²SCAN_gap_with_the_coupling_eV": 5.87, "valence_top_at": "near k = (0, 0.5, 0)", "conduction_bottom_at": "Γ", "valence_spin_splitting_meV": 0, "valence_spin_splitting_coefficient_α_eV_Å": 0, "conduction_spin_splitting_meV": 0, "conduction_spin_splitting_coefficient_α_eV_Å": 0}, "ground_state": {"method": "r²SCAN", "program": "dft", "energy_above_hull_meV_per_atom": 103, "magnetic_order": "none"}, "notes_on_the_results": {"notes": ["Without the coupling, neither edge is a threefold level that lies clear of the other bands, so no split-off energy is given."]}, "run_times": {"this_property": ["r²SCAN+SOC single point with band energies (14 atoms, 48 k-points, with a search for the band edges over many further k-points): 12 s on 16 vCPUs (AMD EPYC)."]}}